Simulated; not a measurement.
{"formula": "Pd6Au3Ga", "space_group": "P2_1/m", "property": "orbital make-up of the electronic states", "method": {"name": "r²SCAN, with Löwdin's projections of the states", "program": "our DFT code", "known_error": "In our tests on 61 crystals, our DFT code and VASP agreed within 0.05 eV on a centre and 1 point on a share nine times in ten, but another choice of orbitals often changes a share by 10 to 60% of itself, and typically moves a centre by 0.1 eV, or by 0.3 for an early metal's d and 0.7 for a metal's p."}, "notes": ["Our DFT code projects the states on free atoms' orbitals, made orthogonal by Löwdin's method, and our own script averages over energy, so counts and shares are approximate.", "A shell's centre is the mean energy of the middle 80% of its filled states, over all its element's atoms, and its marks are the means around their 10% and 90% points. Its count includes its share of the bonds, so a formally empty shell has one too.", "Energies are from the Fermi level, and states are counted down to −12 eV, or −17 for Ga 4s and Ga 4p. A shell may have gaps between its marks, so its centre is a mean and needn't be a level. Weight in a distant band can pull a mark far out, and the centre too.", "Densities of states are of both spins, and are converged to about 5%, except beside narrow peaks and in dips. Those at the Fermi level are averaged over about 0.1 eV, so beside a steep edge they take in its tail.", "The rest of the states lies in shells that aren't named, such as most elements' outer s, or in no orbital, as between the atoms. Most metals' empty p shells aren't projected on, so their neighbours' counts and shares take in part of that weight.", "These states are calculated without spin–orbit coupling, which would split Au 5d."], "structure": {"cell": {"a": 8.472, "b": 4.101, "c": 9.018, "beta": 95.28}, "sites": [["Pd", "2e", 0.0455, 0.25, 0.3913], ["Pd", "2e", 0.1552, 0.25, 0.6894], ["Pd", "2e", 0.2171, 0.25, 0.9902], ["Pd", "2e", 0.4516, 0.25, 0.5987], ["Pd", "2e", 0.6546, 0.25, 0.2013], ["Pd", "2e", 0.8799, 0.25, 0.8276], ["Au", "2e", 0.343, 0.25, 0.29], ["Au", "2e", 0.5541, 0.25, 0.9035], ["Au", "2e", 0.7535, 0.25, 0.5084], ["Ga", "2e", 0.9353, 0.25, 0.1227]], "relaxed_in": "r²SCAN", "starting_structure": "a calculated one from the Alexandria database"}, "values": {"filled_shells": {"Pd 4d": {"electrons_per_atom": 9.4, "centre_eV": -2.38, "lower_mark_eV": -4.8, "upper_mark_eV": -0.6}, "Au 5d": {"electrons_per_atom": 9.7, "centre_eV": -3.95, "lower_mark_eV": -5.5, "upper_mark_eV": -1.4}, "Ga 4s": {"electrons_per_atom": 1.1, "centre_eV": -7.08, "lower_mark_eV": -8.8, "upper_mark_eV": -2.0}, "Ga 4p": {"electrons_per_atom": 2.0, "centre_eV": -3.94, "lower_mark_eV": -6.3, "upper_mark_eV": -1.3}}, "states_at_the_fermi_level_per_eV_per_atom": 0.52, "mean_states_per_eV_per_atom_in_ranges_from_the_fermi_level": {"−1.5 to 0 eV": 1.48, "−0.3 to 0 eV": 0.78, "0 to 0.3 eV": 0.37, "0 to 1.5 eV": 0.28}, "shares_at_the_fermi_level_percent": {"Pd 4d": 64, "Au 5d": 12, "Ga 4p": 4, "Ga 4s": 2, "the rest": 18}, "states_at_the_fermi_level_per_eV_per_atom_of_its_element": {"Pd 4d": 0.55, "Au 5d": 0.21, "Ga 4s": 0.13, "Ga 4p": 0.22}}, "ground_state": {"method": "r²SCAN", "program": "our DFT code", "energy_above_hull_meV_per_atom": 7, "magnetic_order": "none"}, "notes_on_the_results": {"notes": ["Within 1.5 eV of the Fermi level the density of states, per eV and atom and averaged over about 0.1 eV, is highest (1.91) at −0.90 eV. Within 1.5 eV of the Fermi level it is lowest (0.25) at +0.50 eV."]}, "run_times": {"this_property": ["Our DFT code, r²SCAN single point with density of states (20 atoms, 180 k-points, 1,024-point k-mesh for the density of states): 3.0 min on 16 vCPUs (Intel Xeon)."]}}